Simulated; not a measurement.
{"formula": "CuInCr4Te8", "space_group": "F-43m", "property": "relaxed structure and formation energy", "method": {"name": "r²SCAN+rVV10", "program": "dft"}, "notes": ["A learned potential took the relaxation's first steps, and DFT finished it. No distortion of lower symmetry was looked for, except any that an order of spins or orbitals brings, so the crystal may be unstable against one.", "The values with spin–orbit coupling rest on a further run, with no atom moved and the spins started along c. All the others leave it out.", "The hull is built from a list of measured and predicted phases of these elements, in the same method. Most of those were relaxed by a learned potential and then loosely by DFT, which in a few left the potential's cell as it was.", "In our tests the cohesive energies of 22 transition metals missed by 0.4 eV per atom on average, and a compound carries its elements' errors in proportion.", "A label such as Te1 counts that element's sites, in the structure's order.", "Our list of phases has no other structure of this formula, so none was compared.", "r²SCAN+rVV10 can give a metal moments that are too large, or that the real one lacks, and can choose the wrong order."], "caution": "Some of these results are doubtful; see the notes after them.", "values": {"formation_energy_eV_per_atom": -0.418, "energy_above_hull_meV_per_atom": 3, "cohesive_energy_eV_per_atom": 3.4, "band_gap_eV": 0.0, "states_at_fermi_level_per_eV_per_atom": 0.06, "unenhanced_sommerfeld_coefficient_mJ_per_K2_per_mol_of_atoms": 0.14, "density_g_per_cm3": 6.25, "volume_Å3_per_atom": 26.7, "magnetic_order": "ferromagnetic", "kind_of_order_is_decided_in_this_method": true, "net_moment_μB_per_formula_unit": 11.94, "formation_energy_with_spin_orbit_eV_per_atom": -0.411, "band_gap_with_spin_orbit_eV": 0.0, "states_at_fermi_level_with_spin_orbit_per_eV_per_atom": 0.1, "dimensions_of_bonding": 3, "is_polar": false, "nearest_neighbours_Å": {"Cu–Te": 2.62, "Cr–Te": 2.73, "In–Te": 2.76}, "neighbours": {"Cu": "4 Te at 2.62 Å [CuTe₄ tetrahedron]", "In": "4 Te at 2.76 Å [InTe₄ tetrahedron]", "Cr": "6 Te (3 at 2.73 and 3 at 2.76 Å) [CrTe₆ octahedron, angles 81 to 95°]", "Te1": "1 In at 2.76 Å and 3 Cr at 2.76 Å", "Te2": "1 Cu at 2.62 Å and 3 Cr at 2.73 Å"}, "shortest_distances_of_other_pairs_Å": {"Cr–Cr": 3.9}, "lowest_mixture_of_other_formulas": [{"formula": "CuCr2Te4", "space_group": "Fd-3m", "share_of_atoms": 0.5, "formation_energy_eV_per_atom": -0.391, "structure_is_from": "the Materials Project"}, {"formula": "Cr2Te3", "space_group": "P-31c", "share_of_atoms": 0.357, "formation_energy_eV_per_atom": -0.454, "structure_is_from": "the Materials Project"}, {"formula": "InTe", "space_group": "R3m", "share_of_atoms": 0.143, "formation_energy_eV_per_atom": -0.439, "structure_is_by_analogy": true}], "energy_above_that_mixture_meV_per_atom": 3}, "structure": {"cell": {"a": 11.435}, "sites": [["Cu", "4a", 0, 0, 0], ["In", "4c", 0.25, 0.25, 0.25], ["Cr", "16e", 0.6293, 0.6293, 0.6293], ["Te", "16e", 0.3892, 0.3892, 0.3892], ["Te", "16e", 0.8678, 0.8678, 0.8678]], "relaxed_in": "r²SCAN+rVV10", "before_relaxation": {"source": "a calculated one, made by putting other elements into a structure from the Materials Project or the Crystallography Open Database and relaxing it with the learned potential PET-OMat", "space_group": "F-43m", "cell": {"a": 11.512}, "sites": [["Cu", "4a", 0, 0, 0], ["In", "4c", 0.25, 0.25, 0.25], ["Cr", "16e", 0.6289, 0.6289, 0.6289], ["Te", "16e", 0.3908, 0.3908, 0.3908], ["Te", "16e", 0.8668, 0.8668, 0.8668]]}}, "notes_on_the_results": {"notes": ["The states at the Fermi level are averaged over about 0.1 eV. Its bands overlap so little that this average may be what gives it most of them, so they and the Sommerfeld coefficient are only rough.", "Through its 4 Te, Cu shares corners with 12 Cr. Through its 4 Te, In shares corners with 12 Cr. Through its 6 Te, Cr shares edges with 6 Cr, and corners with 3 Cu and 3 In.", "The formation energy is relative to fcc Cu, fcc In, antiferromagnetic bcc Cr and trigonal Te.", "The relaxed crystal is itself among the listed phases, one built by analogy with a form of CuInCr₄Se₈.", "It has no gap, as the valence and conduction bands overlap, by at least 0.17 eV.", "With spin–orbit coupling it has no gap, as the valence and conduction bands, of both spins together, overlap by at least 0.19 eV. Without it there is none, as they overlap by at least 0.05 eV. The two overlaps come from different k-points, so a change in them needn't all be the coupling's.", "Its bands, in r²SCAN+rVV10, touch or overlap only slightly, and that functional can close a real gap."], "on_the_method": {"known_error": "On compounds with a large volume per atom in our tests, it missed measured formation enthalpies by 0.06 eV per atom and volumes by 1.7% on average. Its competing phases and elements may have used any of our builds. Put on one zero, their energies agreed within 0.13 meV per atom in nine of ten, but about one magnetic run in fifty ended in another state."}}, "run_times": {"relaxation_and_ground_state": ["The learned potential PET-OMat, first guess at the structure, which DFT may not use (14 atoms): 7 s on 4 vCPUs (AMD EPYC).", "r²SCAN+rVV10 single point, 3 runs (14 atoms, spin-polarised): from 17 s (3×3×3 k-mesh) to 25 s (5×5×5 k-mesh, light settings) on 4 vCPUs (AMD EPYC), summing to 66 s.", "r²SCAN+rVV10 single point, 6 runs (spin-polarised): from 18 s (28 atoms, 54 k-points, light settings) to 54 s (28 atoms, 108 k-points) on 16 vCPUs (AMD EPYC), summing to 2.8 min.", "r²SCAN+rVV10 relaxation (14 atoms, 5×5×5 k-mesh, spin-polarised, 5 steps): 24 s on 16 vCPUs (AMD EPYC).", "r²SCAN+rVV10 single point with band energies, 4 runs (14 atoms, 6×6×6 k-mesh, spin-polarised): from 16 s (bands at 7 k-points) to 52 s (bands at 97 k-points) on 16 vCPUs (AMD EPYC), summing to 1.9 min.", "r²SCAN+rVV10 single point with density of states (14 atoms, 4×4×4 k-mesh, 8×8×8 k-mesh for the density of states, spin-polarised): 18 s on 16 vCPUs (AMD EPYC).", "r²SCAN+rVV10+SOC single point with density of states (14 atoms, 4×4×4 k-mesh, 8×8×8 k-mesh for the density of states): 69 s on 16 vCPUs (AMD EPYC).", "r²SCAN+rVV10+SOC single point with band energies (14 atoms, 4×4×4 k-mesh, bands at 15 k-points): 42 s on 16 vCPUs (AMD EPYC).", "Together these used 2.0 vCPU-hours."]}}